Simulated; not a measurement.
{"material": "Pt₃Sn(111) on PtCoO₂(01−12) (delafossite structure)", "family": "metal films on metallic oxides", "design": {"metal": "Pt3Sn(111)", "substrate": "PtCoO2(01-12)"}, "interface": "Pt₃Sn(111) on PtCoO₂(01−12) (delafossite structure)", "metal_structure": "L1₂", "model": "A clean film on a clean face, at 0 K. It is strained to a common cell with at least six of its atoms to a layer, and never to a smaller one or a multiple of that, even where the two lattices match, so it usually meets the face at many different sites. The work of adhesion is the work to part them, or twice the metal's surface energy if that is less. The contact angle follows from it by the Young–Dupré equation.", "method": "r²SCAN+rVV10 with PAW at 450 eV, in the DFT code. The learned potential PET-MAD searched for the face's reconstruction and the film's placing, and DFT relaxed the lowest that it found, with the ceramic's lower half held and the film's outer layers rigid. There is no dipole correction. Each material's crystal and surface energy, and an insulator's band edges, were calculated once beforehand, and aren't among this design's timed runs.", "check_against_measurements": {"summary": "No measurement of wetting was found for these crystals, so the values are unchecked. On insulating oxides and halides, the same method's changes were 0.73 J/m² off, against 0.84 for predicting none.", "properties": {}}, "known_limit": "The work to part is the strained film's, while the metal's surface energy is the unstrained one. The contact angle, the cap on the work of adhesion and any interface energy therefore mix the two, and may be biased where the strain changes the film's area by over 5%, as it does in this cell. The size of that bias wasn't calculated. There is no Hubbard U, and no spin unless the metal is a magnet, so the oxide's metal ions at the cut face may be poorly described.", "warnings": ["The film is perfectly ordered, and none of its elements is let gather at a face. Its contact angle is only formal."], "work_of_adhesion_J_per_m2": 1.9, "work_to_part_J_per_m2": 1.9, "work_to_part_before_sides_relax_J_per_m2": 2.33, "work_to_part_by_PET_MAD_J_per_m2": 1.31, "contact_angle_degrees": 84, "metal_surface_energy_J_per_m2": 1.71, "ceramic_surface_energy_mean_of_both_faces_J_per_m2": 1.89, "first_layer_above_highest_ceramic_atom_angstrom": 2.01, "first_layer_to_nearest_ceramic_atom": {"Pt–O": {"least_angstrom": 2.15, "mean_angstrom": 2.76}, "Pt–Co": {"least_angstrom": 2.62, "mean_angstrom": 3.12}, "Pt–Pt": {"least_angstrom": 2.71, "mean_angstrom": 3.23}, "Sn–O": {"least_angstrom": 2.22, "mean_angstrom": 2.72}, "Sn–Co": {"least_angstrom": 2.86, "mean_angstrom": 3.22}, "Sn–Pt": {"least_angstrom": 2.66, "mean_angstrom": 3.17}}, "in_the_top_angstrom_of_a_cell_of_the_bare_face": "1 O, 1 Co and 1 Pt", "area_angstrom2": 103.6, "film_principal_strains": [-0.0084, -0.0623], "angle_as_laid_between_film_shortest_in_plane_bond_and_face_shortest_repeat_degrees": 0.0, "k_mesh": [5, 2, 1], "crystals": ["PtCoO₂ is indexed in R-3m, with a = 2.811 Å, c = 17.763 Å, as DFT relaxed it. It started from the Materials Project's entry mp-19210, which PET-MAD relaxed first.", "Pt₃Sn is indexed in Pm-3m, with a = 4.010 Å, as DFT relaxed it. It started from the Crystallography Open Database's entry 1523555, which PET-MAD relaxed first."], "structure_relaxed_by_PET_MAD": {"cell_angstrom": [[5.623, 0.0, 0.0], [0.0, 18.419, 0.0], [0.0, 0.0, 28.297]], "elements": ["O", "O", "O", "O", "O", "O", "Co", "Co", "Co", "Co", "Co", "Co", "Pt", "Pt", "Pt", "Pt", "Pt", "Pt", "O", "O", "O", "O", "O", "O", "O", "O", "O", "O", "O", "O", "Co", "Co", "Co", "Co", "Co", "Co", "Pt", "Pt", "Pt", "Pt", "Pt", "Pt", "O", "O", "O", "O", "O", "O", "O", "O", "O", "O", "O", "O", "Co", "Co", "Co", "Co", "Co", "Co", "Pt", "Pt", "Pt", "Pt", "Pt", "Pt", "O", "O", "O", "O", "O", "O", "O", "O", "O", "O", "O", "O", "Co", "Co", "Co", "Co", "Co", "Co", "Pt", "Pt", "Pt", "Pt", "Pt", "Pt", "O", "O", "O", "O", "O", "O", "Pt", "Pt", "Pt", "Pt", "Pt", "Pt", "Pt", "Pt", "Pt", "Pt", "Pt", "Pt", "Sn", "Sn", "Sn", "Sn", "Pt", "Pt", "Pt", "Pt", "Pt", "Pt", "Pt", "Pt", "Pt", "Pt", "Pt", "Pt", "Sn", "Sn", "Sn", "Sn", "Pt", "Pt", "Pt", "Pt", "Pt", "Pt", "Pt", "Pt", "Pt", "Pt", "Pt", "Pt", "Sn", "Sn", "Sn", "Sn", "Pt", "Pt", "Pt", "Pt", "Pt", "Pt", "Pt", "Pt", "Pt", "Pt", "Pt", "Pt", "Sn", "Sn", "Sn", "Sn"], "positions_angstrom": [[5.622, 3.188, 5.5], [5.622, 9.327, 5.5], [5.622, 15.467, 5.5], [2.811, 3.188, 5.5], [2.811, 9.327, 5.5], [2.811, 15.467, 5.5], [1.405, 4.258, 6.016], [1.405, 10.397, 6.016], [1.405, 16.537, 6.016], [4.216, 4.258, 6.016], [4.216, 10.397, 6.016], [4.216, 16.537, 6.016], [5.622, 1.312, 6.072], [5.622, 7.451, 6.072], [5.622, 13.591, 6.072], [2.811, 1.312, 6.072], [2.811, 7.451, 6.072], [2.811, 13.591, 6.072], [5.622, 5.479, 6.495], [5.622, 11.619, 6.495], [5.622, 17.758, 6.495], [2.811, 5.479, 6.495], [2.811, 11.619, 6.495], [2.811, 17.758, 6.495], [1.406, 3.852, 7.828], [1.406, 9.992, 7.828], [1.406, 16.131, 7.828], [4.217, 3.852, 7.828], [4.217, 9.992, 7.828], [4.217, 16.131, 7.828], [0.0, 5.004, 8.325], [0.0, 11.143, 8.325], [0.0, 17.283, 8.325], [2.811, 5.004, 8.325], [2.811, 11.143, 8.325], [2.811, 17.283, 8.325], [1.406, 1.933, 8.358], [1.406, 8.072, 8.358], [1.406, 14.212, 8.358], [4.217, 1.933, 8.358], [4.217, 8.072, 8.358], [4.217, 14.212, 8.358], [1.406, 0.008, 8.867], [1.406, 6.148, 8.867], [1.406, 12.287, 8.867], [4.217, 0.008, 8.867], [4.217, 6.148, 8.867], [4.217, 12.287, 8.867], [0.034, 4.504, 10.141], [-0.044, 10.64, 10.164], [0.017, 16.78, 10.165], [2.844, 4.505, 10.142], [2.769, 10.642, 10.165], [2.831, 16.781, 10.167], [1.445, 5.649, 10.666], [1.348, 11.772, 10.712], [1.432, 17.925, 10.713], [4.257, 5.653, 10.66], [4.158, 11.768, 10.721], [4.244, 17.924, 10.715], [0.036, 2.565, 10.657], [-0.002, 8.713, 10.691], [-0.032, 14.836, 10.663], [2.838, 2.566, 10.659], [2.812, 8.714, 10.686], [2.792, 14.84, 10.678], [5.654, 0.645, 11.228], [5.666, 6.788, 11.212], [5.553, 12.91, 11.234], [2.843, 0.647, 11.225], [2.854, 6.792, 11.204], [2.75, 12.911, 11.249], [1.495, 5.126, 12.444], [1.276, 11.238, 12.551], [1.466, 17.439, 12.57], [4.305, 5.137, 12.43], [4.091, 11.23, 12.59], [4.279, 17.439, 12.57], [5.703, 0.203, 13.12], [5.716, 6.204, 13.042], [5.473, 12.427, 13.094], [2.896, 0.2, 13.115], [2.912, 6.204, 13.028], [2.637, 12.402, 13.12], [1.484, 3.218, 12.966], [1.406, 9.274, 13.044], [1.344, 15.485, 12.962], [4.284, 3.244, 12.926], [4.217, 9.259, 13.074], [4.163, 15.484, 12.992], [1.49, 1.327, 13.521], [1.506, 7.317, 13.576], [1.23, 13.575, 13.537], [4.299, 1.354, 13.537], [4.317, 7.301, 13.588], [4.035, 13.563, 13.572], [8.761, 18.292, 15.71], [6.185, 32.129, 15.764], [8.846, 27.572, 15.657], [5.874, 22.917, 15.164], [7.44, 20.731, 15.77], [4.78, 34.487, 15.562], [7.684, 29.913, 15.518], [4.629, 25.277, 15.696], [5.991, 18.424, 15.725], [9.004, 32.287, 15.802], [6.071, 27.703, 15.642], [8.693, 23.107, 15.174], [4.53, 20.672, 15.664], [7.486, 34.488, 15.51], [4.704, 29.895, 15.688], [7.346, 25.29, 15.732], [6.071, 19.937, 18.155], [8.903, 33.755, 18.118], [6.094, 29.142, 18.095], [8.866, 24.499, 18.064], [4.684, 22.231, 17.986], [7.488, 17.637, 18.134], [4.737, 31.455, 18.118], [7.496, 26.839, 18.083], [8.887, 19.947, 18.124], [6.111, 33.778, 18.054], [8.909, 29.158, 18.109], [6.034, 24.544, 18.049], [7.465, 22.261, 17.925], [4.672, 17.629, 18.032], [7.528, 31.436, 18.046], [4.661, 26.848, 18.019], [8.894, 21.519, 20.482], [6.083, 35.333, 20.482], [8.894, 30.728, 20.482], [6.083, 26.124, 20.482], [4.677, 19.217, 20.482], [7.488, 33.03, 20.482], [4.677, 28.426, 20.482], [7.488, 23.821, 20.482], [6.083, 21.519, 20.482], [8.894, 35.333, 20.482], [6.083, 30.728, 20.482], [8.894, 26.124, 20.482], [7.488, 19.217, 20.482], [4.677, 33.03, 20.482], [7.488, 28.426, 20.482], [4.677, 23.821, 20.482], [8.894, 18.449, 22.797], [6.083, 32.263, 22.797], [8.894, 27.658, 22.797], [6.083, 23.054, 22.797], [7.488, 20.752, 22.797], [4.677, 34.565, 22.797], [7.488, 29.961, 22.797], [4.677, 25.356, 22.797], [6.083, 18.449, 22.797], [8.894, 32.263, 22.797], [6.083, 27.658, 22.797], [8.894, 23.054, 22.797], [4.677, 20.752, 22.797], [7.488, 34.565, 22.797], [4.677, 29.961, 22.797], [7.488, 25.356, 22.797]]}, "structure_relaxed_by_DFT": {"cell_angstrom": [[5.623, 0.0, 0.0], [0.0, 18.419, 0.0], [0.0, 0.0, 28.297]], "elements": ["O", "O", "O", "O", "O", "O", "Co", "Co", "Co", "Co", "Co", "Co", "Pt", "Pt", "Pt", "Pt", "Pt", "Pt", "O", "O", "O", "O", "O", "O", "O", "O", "O", "O", "O", "O", "Co", "Co", "Co", "Co", "Co", "Co", "Pt", "Pt", "Pt", "Pt", "Pt", "Pt", "O", "O", "O", "O", "O", "O", "O", "O", "O", "O", "O", "O", "Co", "Co", "Co", "Co", "Co", "Co", "Pt", "Pt", "Pt", "Pt", "Pt", "Pt", "O", "O", "O", "O", "O", "O", "O", "O", "O", "O", "O", "O", "Co", "Co", "Co", "Co", "Co", "Co", "Pt", "Pt", "Pt", "Pt", "Pt", "Pt", "O", "O", "O", "O", "O", "O", "Pt", "Pt", "Pt", "Pt", "Pt", "Pt", "Pt", "Pt", "Pt", "Pt", "Pt", "Pt", "Sn", "Sn", "Sn", "Sn", "Pt", "Pt", "Pt", "Pt", "Pt", "Pt", "Pt", "Pt", "Pt", "Pt", "Pt", "Pt", "Sn", "Sn", "Sn", "Sn", "Pt", "Pt", "Pt", "Pt", "Pt", "Pt", "Pt", "Pt", "Pt", "Pt", "Pt", "Pt", "Sn", "Sn", "Sn", "Sn", "Pt", "Pt", "Pt", "Pt", "Pt", "Pt", "Pt", "Pt", "Pt", "Pt", "Pt", "Pt", "Sn", "Sn", "Sn", "Sn"], "positions_angstrom": [[5.622, 3.188, 5.5], [5.622, 9.327, 5.5], [5.622, 15.467, 5.5], [2.811, 3.188, 5.5], [2.811, 9.327, 5.5], [2.811, 15.467, 5.5], [1.405, 4.258, 6.016], [1.405, 10.397, 6.016], [1.405, 16.537, 6.016], [4.216, 4.258, 6.016], [4.216, 10.397, 6.016], [4.216, 16.537, 6.016], [5.622, 1.312, 6.072], [5.622, 7.451, 6.072], [5.622, 13.591, 6.072], [2.811, 1.312, 6.072], [2.811, 7.451, 6.072], [2.811, 13.591, 6.072], [5.622, 5.479, 6.495], [5.622, 11.619, 6.495], [5.622, 17.758, 6.495], [2.811, 5.479, 6.495], [2.811, 11.619, 6.495], [2.811, 17.758, 6.495], [1.406, 3.852, 7.828], [1.406, 9.992, 7.828], [1.406, 16.131, 7.828], [4.217, 3.852, 7.828], [4.217, 9.992, 7.828], [4.217, 16.131, 7.828], [0.0, 5.004, 8.325], [0.0, 11.143, 8.325], [0.0, 17.283, 8.325], [2.811, 5.004, 8.325], [2.811, 11.143, 8.325], [2.811, 17.283, 8.325], [1.406, 1.933, 8.358], [1.406, 8.072, 8.358], [1.406, 14.212, 8.358], [4.217, 1.933, 8.358], [4.217, 8.072, 8.358], [4.217, 14.212, 8.358], [1.406, 0.008, 8.867], [1.406, 6.148, 8.867], [1.406, 12.287, 8.867], [4.217, 0.008, 8.867], [4.217, 6.148, 8.867], [4.217, 12.287, 8.867], [0.035, 4.498, 10.142], [-0.045, 10.637, 10.173], [0.014, 16.778, 10.168], [2.843, 4.498, 10.142], [2.766, 10.639, 10.172], [2.83, 16.778, 10.168], [1.446, 5.65, 10.662], [1.346, 11.774, 10.721], [1.432, 17.931, 10.715], [4.257, 5.654, 10.656], [4.155, 11.769, 10.728], [4.244, 17.929, 10.719], [0.04, 2.561, 10.66], [-0.003, 8.713, 10.694], [-0.039, 14.836, 10.669], [2.84, 2.561, 10.66], [2.815, 8.716, 10.694], [2.789, 14.838, 10.678], [5.658, 0.654, 11.229], [5.665, 6.793, 11.198], [5.546, 12.916, 11.238], [2.841, 0.653, 11.227], [2.855, 6.795, 11.195], [2.749, 12.916, 11.246], [1.492, 5.128, 12.422], [1.271, 11.239, 12.55], [1.462, 17.461, 12.55], [4.301, 5.14, 12.411], [4.087, 11.229, 12.586], [4.274, 17.452, 12.551], [5.704, 0.204, 13.13], [5.711, 6.203, 13.023], [5.469, 12.423, 13.11], [2.893, 0.206, 13.12], [2.908, 6.202, 13.021], [2.632, 12.401, 13.131], [1.49, 3.222, 12.931], [1.401, 9.272, 13.022], [1.346, 15.5, 12.939], [4.292, 3.246, 12.882], [4.219, 9.244, 13.071], [4.15, 15.501, 12.976], [1.497, 1.342, 13.554], [1.499, 7.324, 13.531], [1.226, 13.585, 13.522], [4.3, 1.37, 13.513], [4.318, 7.301, 13.576], [4.02, 13.584, 13.572], [8.769, 18.33, 15.726], [6.193, 32.166, 15.68], [8.847, 27.58, 15.648], [5.869, 22.92, 15.121], [7.393, 20.7, 15.74], [4.726, 34.483, 15.569], [7.648, 29.908, 15.519], [4.572, 25.24, 15.659], [5.986, 18.397, 15.725], [9.039, 32.242, 15.764], [6.083, 27.669, 15.622], [8.691, 23.043, 15.107], [4.527, 20.664, 15.643], [7.505, 34.512, 15.473], [4.719, 29.871, 15.689], [7.329, 25.254, 15.689], [6.059, 19.936, 18.133], [8.906, 33.744, 18.08], [6.094, 29.132, 18.091], [8.856, 24.495, 18.062], [4.653, 22.223, 17.984], [7.468, 17.617, 18.125], [4.73, 31.44, 18.103], [7.473, 26.825, 18.072], [8.868, 19.936, 18.11], [6.116, 33.735, 18.009], [8.896, 29.128, 18.132], [6.026, 24.521, 18.046], [7.452, 22.255, 17.892], [4.67, 17.614, 18.038], [7.53, 31.418, 17.999], [4.655, 26.83, 17.989], [8.881, 21.489, 20.476], [6.069, 35.303, 20.476], [8.881, 30.698, 20.476], [6.069, 26.093, 20.476], [4.664, 19.186, 20.476], [7.475, 33.0, 20.476], [4.664, 28.396, 20.476], [7.475, 23.791, 20.476], [6.07, 21.489, 20.476], [8.881, 35.303, 20.476], [6.07, 30.698, 20.476], [8.881, 26.093, 20.476], [7.475, 19.186, 20.476], [4.664, 33.0, 20.476], [7.475, 28.396, 20.476], [4.664, 23.791, 20.476], [8.881, 18.419, 22.791], [6.069, 32.233, 22.791], [8.881, 27.628, 22.791], [6.069, 23.024, 22.791], [7.475, 20.721, 22.791], [4.664, 34.535, 22.791], [7.475, 29.931, 22.791], [4.664, 25.326, 22.791], [6.069, 18.419, 22.791], [8.881, 32.233, 22.791], [6.069, 27.628, 22.791], [8.881, 23.024, 22.791], [4.664, 20.721, 22.791], [7.475, 34.535, 22.791], [4.664, 29.931, 22.791], [7.475, 25.326, 22.791]]}, "run_times": ["search of a film's placings with PET-MAD (160 atoms): 100 s on 16 vCPUs (AMD EPYC).", "r²SCAN+rVV10 relaxation of a slab, 5 runs (64 to 160 atoms): 98 to 1,329 s each on 16 vCPUs (AMD EPYC, Intel Xeon)."]}